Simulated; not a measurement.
{"title": "HBr breaking its H–Br bond, on bare Ta(110)", "sort": "an etchant's dissociation", "process": "chemical etching, by neutral molecules or atoms in a vacuum, with no ions, light or solvent", "equation": "the surface + HBr(g) → Br (on 3 Ta) + H (on 3 Ta)", "notation": "A star marks an atom that is bound to the rest of the solid, a dot a dangling bond, and (g) one molecule or atom in the gas.", "surface": "bare Ta(110).", "molecules": ["HBr, hydrogen bromide"], "series": [{"series": "A molecule breaks one of its bonds on a bare surface (the surface: bare Ta(110))", "what_changes": "the etchant", "here": "HBr"}, {"series": "A molecule breaks one of its bonds on a bare surface (the etchant: HBr)", "what_changes": "the surface and its site", "here": "bare Ta(110)"}], "method": {"slab": "The slab was cut from the bulk crystal, with 4 atomic layers. The lowest 2 are held at the bulk's places. For this record DFT relaxed all but the 32 held atoms of the slab's 64 (Ta₆₄), in a periodic cell of 11.41 by 11.41 Å at 109° (1.23 nm²) that is 25 Å high.", "dft": "Plane-wave PAW DFT, with a cutoff of 510 eV (around which the plane waves fade out), a 3×3 mesh of k-points shifted from Γ by 0.5 and 0.5 of a step, Gaussian smearing of 0.2 eV and a dipole correction. Each gas is one molecule in a box, at the same cutoff. Structures were converged on r²SCAN+rVV10's own forces, to 0.03 eV/Å unless a doubt says otherwise, by our optimiser, in which a learned potential only chooses the next point. Each energy is then a single point with a search for lower electronic states, magnetic ones included. The values in rev-vdW-DF2 and RPBE are such single points on r²SCAN+rVV10's structures, and not those methods' own minima or saddles. RPBE has no dispersion term, so can put a state that dispersion binds, as it does a large adsorbed molecule, far too high.", "search": "Paths were searched with the potential PET-MAD (PET-MAD-S 1.6, learned from r²SCAN without spin), with D3(BJ) added. From 2 choices of reacting atoms it relaxed 80 poses with the bonds half made, tried to climb from 11 of them to saddles, and drove the bonds from 10 other starts, and found 10 paths, repeats included. One of the lowest paths was then tried in DFT. A lower path, or another reaction altogether, may exist. Any barrier between the gas and the path's start wasn't searched for in DFT. Beside those counts, a second search from 29 new starts, with another learned potential, offered DFT no further path. The lowest product was sought from poses of the whole gas, and then by 376 relaxations in another learned potential, with the fragments set down at random sites or as in like cases' products. DFT relaxed 3 of the forms that those searches gave. The times that are listed leave out those searches' runs on the potentials.", "zero_point_terms": "They are harmonic, from the vibrations of 4 atoms at and around the reacting bonds, with all the others held."}, "known_errors": ["This sort of step hasn't been checked against measurements. Where 17 saddles from the same search were set against experiments, mostly for small molecules on silicon and metals, r²SCAN+rVV10's energy from the gas was off by 0.38 eV on average (70% of their mean size), and too low in 16. In a related check of 14 measured bonds of H, O, Cl and I atoms to metals, r²SCAN+rVV10 overbound by a mean 12% (28% in the four with a halogen), where RPBE erred by 5%.", "In a random 44 steps with a whole barrier, a harder search from another seed moved that by a mean 0.04 eV (3%), and lowered no highest saddle by over 0.05 eV, but in two it found only a barrier 0.3 or 0.5 eV (5 or 48%) higher. Of eight with a partial or stray path, it lowered one by 1.05 eV (75% of those barriers' mean). Of 11 with no barrier, it gave a saddle in one. ", "Energies are electronic ones, extrapolated to no smearing, with no zero-point, thermal or entropy terms and no spin–orbit coupling. They hold for this slab and coverage, and the slab's size wasn't varied for this case."], "reacting_bonds": {"mechanism_searched": "One H–Br bond parts. The halves were drawn towards open atoms of the surface, but are free to end anywhere, or to part further.", "site_and_mechanism": "with Br drawn to Ta and H to Ta", "bonds_to_break": ["Br65–H66"], "pairs_that_the_search_drew_together": ["Ta49–Br65", "Ta50–H66"]}, "outcome": "No barrier was found along this path. DFT followed it downhill to the reacted state. It starts 0.20 eV below the reactants apart, with the gas's nearest atom 3.5 Å from one of the surface's. The lowest product found is Br (on 4 Ta) + H (on 3 Ta).", "values": [{"quantity": "barrier from the path's start to its end", "definition": "No saddle was found, in r²SCAN+rVV10. The other methods didn't test that.", "eV": {"r²SCAN+rVV10": 0.0}}, {"quantity": "reaction energy", "definition": "The energy of the path's end less that of the reactants apart. It's negative where the step releases energy. The product is the minimum in which this path ends, and may not be the lowest.", "eV": {"r²SCAN+rVV10": -4.01, "rev-vdW-DF2": -3.52, "RPBE": -2.92}, "agreement": "The slab's 2 methods with dispersion agree on the sign, and span 0.49 eV, or 12% of r²SCAN+rVV10's value. RPBE, without dispersion, has the same sign as r²SCAN+rVV10.", "zero_point_term_to_add_eV": {"r²SCAN+rVV10": 0.05}}, {"quantity": "reaction energy to the lowest product found", "definition": "The energy of the same bond's splitting, to the lowest product of a separate search over sites and conformers, which a learned potential proposed and DFT relaxed. No path to that product was calculated. This case's series take this value. In it Br65 is bonded to Ta49, Ta54, Ta50 and Ta53; H66 is bonded to Ta62, Ta50 and Ta61.", "eV": {"r²SCAN+rVV10": -4.16, "rev-vdW-DF2": -3.62, "RPBE": -3.04}, "agreement": "The slab's 2 methods with dispersion agree on the sign, and span 0.54 eV, or 13% of r²SCAN+rVV10's value. RPBE, without dispersion, has the same sign as r²SCAN+rVV10."}], "states": {"about": "All of these are r²SCAN+rVV10's, unless a key names another method. An atom's number is its place in the cell, and a bonded neighbour is any atom within about 1.3 times the sum of the covalent radii, which at a saddle can be a mere contact. Energies count from the surface before the step, with any arriving gas far away. Stiff vibrations are the harmonic ones above 1300 cm⁻¹, of the atoms around the reacting bonds alone. Where a molecule has no bound empty level, its LUMO is a state of its box. A d band's centre is taken from 10 eV below the Fermi level to 5 eV above. The dipole is the whole cell's, and is positive where its positive end is on top.", "in_order": [{"state": "the surface before the step", "is": "a minimum", "bonded_neighbours_Å": {"Ta49": "10 Ta at 2.78 to 3.29", "Ta50": "10 Ta at 2.78 to 3.30"}, "bader_charges_e": {"Ta49": -0.13, "Ta50": -0.13}, "work_function_eV": 4.98, "d_band_centres_from_the_fermi_level_eV": {"Ta49": 0.65, "Ta50": 0.65}, "dipole_e_Å": 0.04}, {"state": "the arriving gas", "is": "a molecule of HBr", "lengths_Å": {"Br65–H66": 1.42}, "stiff_vibrations_per_cm": [2637], "bonded_neighbours_Å": {"Br65": "H66 1.42", "H66": "Br65 1.42"}, "bader_charges_e": {"Br65": -0.13, "H66": 0.13}, "homo_lumo_gap_eV": {"r²SCAN+rVV10": 6.8}}, {"state": "the path's start", "is": "no minimum, but the point from which DFT's free relaxation began, as the potential's search placed it", "energy_eV": -0.2, "lengths_Å": {"Br65–H66": 1.43, "Ta49–Br65": 4.64, "Ta50–H66": 3.48}}, {"state": "the path's end", "is": "a minimum", "energy_eV": -4.01, "lengths_Å": {"Br65–H66": 3.03, "Ta49–Br65": 3.56, "Ta50–H66": 2.01}, "bonded_neighbours_Å": {"Ta49": "H66 2.07, 10 Ta at 2.78 to 3.30", "Ta50": "H66 2.01, Br65 2.71, 10 Ta at 2.80 to 3.46", "Br65": "Ta61 2.67, Ta50 2.71, Ta62 2.76", "H66": "Ta54 2.00, Ta50 2.01, Ta49 2.07"}, "bader_charges_e": {"Ta49": 0.14, "Ta50": 0.28, "Br65": -0.64, "H66": -0.6, "sum over the atoms from the gas": -1.24}, "work_function_eV": 4.78, "dipole_e_Å": 0.18, "other_bonds_since_the_reactants": "Ta49–H66, Ta50–Br65, Ta54–H66, Ta61–Br65 and Ta62–Br65 formed"}]}, "structures": {"about": "Positions in Å of the reacting groups and the atoms that hold them, with the vacuum along +z. The minima and saddles are r²SCAN+rVV10's. The slab is periodic in its plane, so two bonded atoms may be printed a cell apart.", "the path's start": "Ta49 3.81 5.38 12.88; Ta50 2.85 8.07 12.87; Ta54 5.70 8.07 12.88; Ta61 0.95 5.38 12.87; Ta62 -0.01 8.07 12.87; Br65 3.01 6.81 17.22; H66 3.82 7.07 16.07", "the path's end": "Ta49 3.87 5.36 12.92; Ta50 2.88 8.14 12.95; Ta54 5.71 8.05 12.90; Ta61 0.90 5.29 12.94; Ta62 -0.08 8.13 12.92; Br65 1.43 6.99 14.93; H66 4.29 7.11 13.94"}, "run_times": ["search for the step's paths with the learned potential PET-MAD and D3(BJ) (66 atoms): 276 s on 16 vCPUs (AMD EPYC).", "starts for a second search with the learned potential PET-MAD and D3(BJ) (66 atoms): 118 s on 8 vCPUs (Intel Xeon).", "searches for saddles and their ends with a learned potential, and not DFT (66 atoms): 6 s on one shared H100.", "r²SCAN+rVV10 relaxation, with the learned potential PET-MAD choosing the steps, 6 runs (64 to 66 atoms): 227 to 2,056 s each on 16 vCPUs (AMD EPYC, AMD EPYC 9755, Intel Xeon 6975P-C).", "r²SCAN+rVV10 single point, with a search for lower electronic states, 8 runs (64 to 66 atoms): 1,353 to 3,267 s each on 16 vCPUs (AMD EPYC, AMD EPYC 9755, Intel Xeon, Intel Xeon 6975P-C).", "r²SCAN+rVV10 relaxation of a molecule in the DFT code, with the learned potential PET-MAD choosing the steps (2 atoms): 11 s on 8 vCPUs (AMD EPYC).", "r²SCAN+rVV10 single point of a molecule in the DFT code, with a search for lower electronic states (2 atoms): 13 s on 8 vCPUs (AMD EPYC).", "r²SCAN+rVV10 search for saddles and their ends in the DFT code, with the learned potential PET-MAD choosing the steps (66 atoms): 2,974 s on 16 vCPUs (Intel Xeon Platinum 8488C).", "rev-vdW-DF2 single point, with a search for lower electronic states, 3 runs (64 to 66 atoms): 527 to 1,175 s each on 16 vCPUs (AMD EPYC, AMD EPYC 9755, Intel Xeon 6975P-C).", "RPBE single point, with a search for lower electronic states, 3 runs (64 to 66 atoms): 538 to 1,249 s each on 16 vCPUs (AMD EPYC, AMD EPYC 9755).", "rev-vdW-DF2 single point of a molecule in the DFT code, with a search for lower electronic states (2 atoms): 11 s on 8 vCPUs (AMD EPYC).", "RPBE single point of a molecule in the DFT code, with a search for lower electronic states (2 atoms): 6 s on 8 vCPUs (AMD EPYC).", "r²SCAN+rVV10 force constants by finite differences in the DFT code, 2 runs (64 to 66 atoms): 916 to 1,351 s each on 16 vCPUs (AMD EPYC).", "r²SCAN+rVV10 force constants by finite differences in the DFT code (2 atoms): 19 s on 8 vCPUs (AMD EPYC)."]}